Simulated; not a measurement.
{"material": "In₀.₅Al₀.₄₃₇₅Ga₀.₀₆₂₅P/ZnSe on Ge(110)", "family": "junctions between semiconductors of different families", "design": {"substrate": "Ge", "face": "110", "first": "In0.5Al0.4375Ga0.0625P", "second": "ZnSe"}, "junction": "In₀.₅Al₀.₄₃₇₅Ga₀.₀₆₂₅P/ZnSe on Ge(110)", "substrate": "Ge", "face": "110", "method": "VASP 6.6.1. Each layer is strained to the substrate's lattice and relaxed in r²SCAN+rVV10. Its band edges are HSE06's, plus the shift that spin–orbit coupling gives the valence edge in r²SCAN. A superlattice of the two, relaxed in r²SCAN, lines them up. An alloy's conduction edge is the centre of its lowest unfolded valley. In the first layer, high levels have a lower weight in that centre, which falls to nothing between 1.2 and 1.6 eV above the mean energy of the lower half of the valley's weight. In the first layer, the small cell gives only each valley's mean over its equivalent points, which is split as the same strain splits it in the parent crystals, by their HSE06 runs. A parent with no gap, or with no run under this sign of strain, takes a similar crystal's splitting. An alloy's valence edge comes from the centre of its cell's three top levels, split again by the standard three-band formula, with its parents' calculated splitting under this strain and the cell's own strength of spin–orbit coupling.", "check_against_measurements": {"summary": "Against 14 measured junctions between families, the barrier for holes missed by 0.38 eV on average and by up to 0.75. Ten have germanium or its tin alloy as one side, six of them from one laboratory, and all ten steps came out too large in size. Only two join a III–V to a II–VI, and both came out about 0.2 eV too small. The other two, with silicon and copper chloride, came out 0.6 eV too small, and silicon-rich layers were left out of these rules after that was seen. Ten were measured on (001), where the offset depends on the interface's make-up, and all were calculated on (110). Barriers for electrons missed by 0.34 on average, their changes were no better than predicting none, and the gaps weren't scored.", "properties": {"barrier for holes": {"bar": "missed, with values 0.38 eV off on average against a bar of 0.34, though its error in a change is 0.17 where predicting no change has 0.49", "least_change_taken_as_resolved": "0.65 eV"}}, "failed": {"barrier for electrons": "an error in a change of 0.34 eV, against a bar of 0.17 and 0.33 for predicting no change"}}, "limits": "The atoms are at rest and the interfaces abrupt. Each layer is taken as coherent and uniform, whether or not it could be grown so. This method's gaps are mostly too small, by up to about 0.3 eV in cubic III–V compounds, 0.5 in cubic II–VI ones and 0.9 in ZnO, so it can close a narrow gap that is really open. Real interfaces between families mix and dope each other, which is left out. Against the centre of the top levels in cells of 256 atoms, in r²SCAN without spin–orbit coupling, an alloy's valence edge was mostly within 0.04 eV, but up to 0.12 too low in alloys of very unlike anions, whose highest, partly localised level lay up to 0.18 above it. The small cell also mixes the valleys, so the conduction edge can lie 0.3 eV or more above the cell's lowest level, and is then uncertain by about 0.1. The check against measurements was made without the lower weight of high levels or the parents' splitting of the valleys, so it doesn't test those steps.", "definition": "A barrier is the step in energy that a carrier meets in passing from the first layer into the second, as the mean of the superlattice's two interfaces. For electrons it is the second layer's conduction edge less the first's, and for holes the first layer's valence edge less the second's.", "barriers_eV": {"HSE06": {"electrons": -0.151, "holes": 0.336}, "HSE06 with spin–orbit coupling": {"electrons": -0.151, "holes": 0.234}}, "alignment_as_calculated": "of type II, with electrons in the second layer and holes in the first, whose edges lie 2.08 eV apart, though its smaller barrier is near enough to zero for the method's error to change the type", "first_layer": {"material": "In0.5Al0.4375Ga0.0625P", "cell": "one special quasirandom structure of 32 atoms", "unstrained_a_by_Vegards_law_A": 5.672, "mean_strain_in_plane_percent": -0.39, "strain_along_growth_axis_percent": 0.03, "mean_tensile_stress_in_plane_GPa": -0.4, "mean_bond_lengths_A": {"Al–P": 2.374, "Ga–P": 2.376, "In–P": 2.531}, "band_gap_eV": {"HSE06": 2.257, "HSE06 with spin–orbit coupling": 2.236}, "HSE06_valleys_above_conduction_edge_eV": {"X": [0.03, 0.03, 0.0], "Δ": [0.13, 0.13, 0.1], "Γ": [0.29], "L": [0.51, 0.51, 0.44, 0.44]}, "splitting_of_top_two_valence_bands_from_its_parents_under_this_strain_eV": 0.026, "small_cells_own_highest_level_above_the_valence_edge_eV": 0.024, "structure_before_relaxing": {"cell_A": [[7.99, 0.0, 0.0], [0.0, 11.3, 0.0], [0.0, 0.0, 8.04]], "symbols": ["In", "P", "In", "P", "Al", "P", "In", "P", "In", "P", "Al", "P", "In", "P", "In", "P", "Al", "P", "Al", "P", "Al", "P", "In", "P", "In", "P", "Al", "P", "Al", "P", "Ga", "P"], "positions_A": [[0.0, 0.0, 1.005], [0.0, 1.412, 3.015], [1.998, 2.825, 3.015], [1.998, 4.238, 1.005], [0.0, 0.0, 5.025], [0.0, 1.412, 7.035], [1.998, 2.825, 7.035], [1.998, 4.238, 5.025], [0.0, 5.65, 1.005], [0.0, 7.062, 3.015], [1.998, 8.475, 3.015], [1.998, 9.888, 1.005], [0.0, 5.65, 5.025], [0.0, 7.062, 7.035], [1.998, 8.475, 7.035], [1.998, 9.888, 5.025], [3.995, 0.0, 1.005], [3.995, 1.412, 3.015], [5.993, 2.825, 3.015], [5.993, 4.238, 1.005], [3.995, 0.0, 5.025], [3.995, 1.412, 7.035], [5.993, 2.825, 7.035], [5.993, 4.238, 5.025], [3.995, 5.65, 1.005], [3.995, 7.062, 3.015], [5.993, 8.475, 3.015], [5.993, 9.888, 1.005], [3.995, 5.65, 5.025], [3.995, 7.062, 7.035], [5.993, 8.475, 7.035], [5.993, 9.888, 5.025]]}, "structure_after_relaxing": {"cell_A": [[7.99, 0.0, 0.0], [0.0, 11.3, 0.0], [0.0, 0.0, 8.024]], "symbols": ["In", "P", "In", "P", "Al", "P", "In", "P", "In", "P", "Al", "P", "In", "P", "In", "P", "Al", "P", "Al", "P", "Al", "P", "In", "P", "In", "P", "Al", "P", "Al", "P", "Ga", "P"], "positions_A": [[-0.036, -0.052, 1.039], [-0.106, 1.406, 3.125], [2.036, 2.772, 3.045], [1.996, 4.237, 1.002], [-0.032, -0.046, 4.986], [0.002, 1.292, 6.915], [2.036, 2.773, 6.985], [2.105, 4.354, 5.016], [-0.04, 5.707, 1.041], [0.001, 7.293, 3.011], [2.03, 8.536, 3.041], [2.105, 9.885, 1.11], [-0.038, 5.706, 4.979], [-0.108, 7.178, 7.022], [2.031, 8.534, 6.984], [1.998, 9.998, 4.9], [4.028, -0.059, 1.032], [4.11, 1.291, 3.01], [5.961, 2.771, 3.04], [5.991, 4.119, 1.111], [4.026, -0.052, 4.986], [3.998, 1.179, 7.021], [5.958, 2.775, 6.985], [5.88, 4.234, 4.9], [4.031, 5.709, 1.04], [3.997, 7.178, 3.124], [5.963, 8.528, 3.038], [5.881, 9.777, 1.001], [4.03, 5.705, 4.983], [4.104, 7.064, 6.916], [5.957, 8.521, 6.987], [5.99, 9.887, 5.012]]}}, "second_layer": {"material": "ZnSe", "cell": "four atoms", "unstrained_a_by_Vegards_law_A": 5.647, "mean_strain_in_plane_percent": 0.05, "strain_along_growth_axis_percent": -0.03, "mean_tensile_stress_in_plane_GPa": 0.1, "mean_bond_lengths_A": {"Zn–Se": 2.446}, "band_gap_eV": {"HSE06": 2.442, "HSE06 with spin–orbit coupling": 2.319}, "HSE06_valleys_above_conduction_edge_eV": {"Γ": [0.0], "L": [1.22, 1.22, 1.22, 1.22], "X": [1.38, 1.38, 1.39], "Δ": [1.51, 1.51, 1.51]}, "r2SCAN_splitting_of_top_two_valence_bands_eV": 0.002, "structure_before_relaxing": {"cell_A": [[3.995, 0.0, 0.0], [0.0, 5.65, 0.0], [0.0, 0.0, 3.992]], "symbols": ["Zn", "Se", "Zn", "Se"], "positions_A": [[0.0, 0.0, 0.998], [0.0, 1.412, 2.994], [1.998, 2.825, 2.994], [1.998, 4.238, 0.998]]}, "structure_after_relaxing": {"cell_A": [[3.995, 0.0, 0.0], [0.0, 5.65, 0.0], [0.0, 0.0, 3.992]], "symbols": ["Zn", "Se", "Zn", "Se"], "positions_A": [[0.0, 0.0, 0.998], [0.0, 1.412, 2.994], [1.998, 2.825, 2.994], [1.998, 4.238, 0.998]]}}, "superlattice_before_relaxing": {"cell_A": [[7.99, 0.0, 0.0], [0.0, 11.3, 0.0], [0.0, 0.0, 32.015]], "symbols": ["In", "P", "In", "P", "Al", "P", "In", "P", "In", "P", "Al", "P", "In", "P", "In", "P", "Al", "P", "Al", "P", "Al", "P", "In", "P", "In", "P", "Al", "P", "Al", "P", "Ga", "P", "In", "P", "In", "P", "Al", "P", "In", "P", "In", "P", "Al", "P", "In", "P", "In", "P", "Al", "P", "Al", "P", "Al", "P", "In", "P", "In", "P", "Al", "P", "Al", "P", "Ga", "P", "Zn", "Se", "Zn", "Se", "Zn", "Se", "Zn", "Se", "Zn", "Se", "Zn", "Se", "Zn", "Se", "Zn", "Se", "Zn", "Se", "Zn", "Se", "Zn", "Se", "Zn", "Se", "Zn", "Se", "Zn", "Se", "Zn", "Se", "Zn", "Se", "Zn", "Se", "Zn", "Se", "Zn", "Se", "Zn", "Se", "Zn", "Se", "Zn", "Se", "Zn", "Se", "Zn", "Se", "Zn", "Se", "Zn", "Se", "Zn", "Se", "Zn", "Se", "Zn", "Se", "Zn", "Se", "Zn", "Se", "Zn", "Se"], "positions_A": [[7.955, 11.248, 1.039], [7.885, 1.406, 3.125], [2.036, 2.772, 3.045], [1.996, 4.237, 1.002], [7.958, 11.254, 4.986], [0.002, 1.292, 6.915], [2.036, 2.773, 6.985], [2.105, 4.354, 5.016], [7.95, 5.707, 1.041], [0.001, 7.293, 3.011], [2.03, 8.536, 3.041], [2.105, 9.885, 1.11], [7.952, 5.706, 4.979], [7.882, 7.178, 7.022], [2.031, 8.534, 6.984], [1.998, 9.998, 4.9], [4.028, 11.241, 1.032], [4.11, 1.291, 3.01], [5.961, 2.771, 3.04], [5.991, 4.119, 1.111], [4.026, 11.248, 4.986], [3.998, 1.179, 7.021], [5.958, 2.775, 6.985], [5.88, 4.234, 4.9], [4.031, 5.709, 1.04], [3.997, 7.178, 3.124], [5.963, 8.528, 3.038], [5.881, 9.777, 1.001], [4.03, 5.705, 4.983], [4.104, 7.064, 6.916], [5.957, 8.521, 6.987], [5.99, 9.887, 5.012], [7.955, 11.248, 9.063], [7.885, 1.406, 11.149], [2.036, 2.772, 11.07], [1.996, 4.237, 9.026], [7.958, 11.254, 13.01], [0.002, 1.292, 14.939], [2.036, 2.773, 15.009], [2.105, 4.354, 13.04], [7.95, 5.707, 9.065], [0.001, 7.293, 11.035], [2.03, 8.536, 11.065], [2.105, 9.885, 9.134], [7.952, 5.706, 13.003], [7.882, 7.178, 15.046], [2.031, 8.534, 15.008], [1.998, 9.998, 12.924], [4.028, 11.241, 9.056], [4.11, 1.291, 11.034], [5.961, 2.771, 11.064], [5.991, 4.119, 9.135], [4.026, 11.248, 13.01], [3.998, 1.179, 15.045], [5.958, 2.775, 15.009], [5.88, 4.234, 12.924], [4.031, 5.709, 9.064], [3.997, 7.178, 11.148], [5.963, 8.528, 11.062], [5.881, 9.777, 9.025], [4.03, 5.705, 13.007], [4.104, 7.064, 14.94], [5.957, 8.521, 15.011], [5.99, 9.887, 13.036], [7.99, 0.0, 17.046], [7.99, 1.412, 19.042], [1.998, 2.825, 19.042], [1.998, 4.238, 17.046], [7.99, 0.0, 21.038], [7.99, 1.412, 23.034], [1.998, 2.825, 23.034], [1.998, 4.238, 21.038], [7.99, 0.0, 25.03], [7.99, 1.412, 27.026], [1.998, 2.825, 27.026], [1.998, 4.238, 25.03], [7.99, 0.0, 29.021], [7.99, 1.412, 31.017], [1.998, 2.825, 31.017], [1.998, 4.238, 29.021], [7.99, 5.65, 17.046], [7.99, 7.062, 19.042], [1.998, 8.475, 19.042], [1.998, 9.888, 17.046], [7.99, 5.65, 21.038], [7.99, 7.062, 23.034], [1.998, 8.475, 23.034], [1.998, 9.888, 21.038], [7.99, 5.65, 25.03], [7.99, 7.062, 27.026], [1.998, 8.475, 27.026], [1.998, 9.888, 25.03], [7.99, 5.65, 29.021], [7.99, 7.062, 31.017], [1.998, 8.475, 31.017], [1.998, 9.888, 29.021], [3.995, 0.0, 17.046], [3.995, 1.412, 19.042], [5.993, 2.825, 19.042], [5.993, 4.238, 17.046], [3.995, 0.0, 21.038], [3.995, 1.412, 23.034], [5.993, 2.825, 23.034], [5.993, 4.238, 21.038], [3.995, 0.0, 25.03], [3.995, 1.412, 27.026], [5.993, 2.825, 27.026], [5.993, 4.238, 25.03], [3.995, 0.0, 29.021], [3.995, 1.412, 31.017], [5.993, 2.825, 31.017], [5.993, 4.238, 29.021], [3.995, 5.65, 17.046], [3.995, 7.062, 19.042], [5.993, 8.475, 19.042], [5.993, 9.888, 17.046], [3.995, 5.65, 21.038], [3.995, 7.062, 23.034], [5.993, 8.475, 23.034], [5.993, 9.888, 21.038], [3.995, 5.65, 25.03], [3.995, 7.062, 27.026], [5.993, 8.475, 27.026], [5.993, 9.888, 25.03], [3.995, 5.65, 29.021], [3.995, 7.062, 31.017], [5.993, 8.475, 31.017], [5.993, 9.888, 29.021]]}, "superlattice_after_relaxing": {"cell_A": [[7.99, 0.0, 0.0], [0.0, 11.3, 0.0], [0.0, 0.0, 32.015]], "symbols": ["In", "P", "In", "P", "Al", "P", "In", "P", "In", "P", "Al", "P", "In", "P", "In", "P", "Al", "P", "Al", "P", "Al", "P", "In", "P", "In", "P", "Al", "P", "Al", "P", "Ga", "P", "In", "P", "In", "P", "Al", "P", "In", "P", "In", "P", "Al", "P", "In", "P", "In", "P", "Al", "P", "Al", "P", "Al", "P", "In", "P", "In", "P", "Al", "P", "Al", "P", "Ga", "P", "Zn", "Se", "Zn", "Se", "Zn", "Se", "Zn", "Se", "Zn", "Se", "Zn", "Se", "Zn", "Se", "Zn", "Se", "Zn", "Se", "Zn", "Se", "Zn", "Se", "Zn", "Se", "Zn", "Se", "Zn", "Se", "Zn", "Se", "Zn", "Se", "Zn", "Se", "Zn", "Se", "Zn", "Se", "Zn", "Se", "Zn", "Se", "Zn", "Se", "Zn", "Se", "Zn", "Se", "Zn", "Se", "Zn", "Se", "Zn", "Se", "Zn", "Se", "Zn", "Se", "Zn", "Se", "Zn", "Se", "Zn", "Se"], "positions_A": [[7.978, 11.22, 1.14], [7.889, 1.445, 3.159], [2.036, 2.805, 3.029], [1.999, 4.182, 0.929], [7.96, 11.276, 5.005], [0.003, 1.316, 6.929], [2.035, 2.8, 6.975], [2.104, 4.384, 5.007], [7.974, 5.641, 1.095], [0.002, 7.315, 2.986], [2.032, 8.569, 3.011], [2.112, 9.86, 1.039], [7.95, 5.736, 4.973], [7.882, 7.197, 7.023], [2.03, 8.552, 6.975], [1.995, 10.013, 4.89], [4.015, 11.241, 1.105], [4.103, 1.32, 3.041], [5.959, 2.801, 3.025], [5.994, 4.1, 1.065], [4.024, 11.264, 4.998], [3.996, 1.205, 7.018], [5.959, 2.798, 6.969], [5.877, 4.262, 4.89], [4.013, 5.636, 1.14], [3.997, 7.205, 3.135], [5.963, 8.561, 3.051], [5.883, 9.823, 1.052], [4.029, 5.735, 4.997], [4.106, 7.087, 6.93], [5.96, 8.544, 6.995], [5.993, 9.906, 5.029], [7.955, 11.273, 9.078], [7.885, 1.427, 11.167], [2.039, 2.792, 11.072], [1.996, 4.255, 9.027], [7.961, 11.283, 13.037], [0.001, 1.273, 15.001], [2.014, 2.761, 14.952], [2.1, 4.39, 13.037], [7.952, 5.727, 9.071], [0.002, 7.318, 11.038], [2.029, 8.563, 11.052], [2.105, 9.909, 9.123], [7.952, 5.743, 13.02], [7.892, 7.112, 15.132], [2.016, 8.46, 14.922], [1.996, 10.018, 12.917], [4.026, 11.265, 9.046], [4.113, 1.31, 11.016], [5.963, 2.794, 11.046], [5.991, 4.14, 9.12], [4.027, 11.272, 12.991], [3.994, 1.235, 14.978], [5.976, 2.753, 14.902], [5.883, 4.279, 12.887], [4.03, 5.729, 9.077], [3.996, 7.203, 11.156], [5.963, 8.551, 11.051], [5.881, 9.804, 9.026], [4.029, 5.742, 13.03], [4.104, 7.037, 15.005], [5.986, 8.449, 14.921], [5.996, 9.901, 13.026], [7.968, 0.017, 16.949], [7.982, 1.382, 19.005], [1.991, 2.8, 19.047], [1.997, 4.302, 17.101], [7.984, -0.015, 21.012], [7.986, 1.388, 23.021], [1.997, 2.795, 23.035], [1.993, 4.209, 21.042], [7.987, -0.023, 25.018], [7.993, 1.394, 27.011], [2.001, 2.804, 27.016], [1.999, 4.218, 25.022], [7.993, -0.034, 28.992], [7.992, 1.416, 30.965], [2.015, 2.837, 31.071], [2.005, 4.195, 29.021], [7.961, 5.732, 16.996], [7.984, 7.038, 19.072], [1.994, 8.436, 19.079], [2.0, 9.912, 17.129], [7.985, 5.622, 21.057], [7.986, 7.051, 23.039], [1.997, 8.46, 23.045], [1.994, 9.876, 21.051], [7.988, 5.628, 25.024], [7.991, 7.031, 27.025], [1.999, 8.446, 27.038], [1.997, 9.867, 25.045], [7.993, 5.609, 29.013], [7.99, 7.133, 30.937], [2.024, 8.557, 31.123], [2.0, 9.862, 29.032], [4.012, 0.017, 16.951], [3.993, 1.386, 19.005], [5.988, 2.794, 19.064], [5.989, 4.249, 17.091], [3.991, -0.011, 21.016], [3.994, 1.382, 23.035], [5.988, 2.798, 23.048], [5.987, 4.211, 21.051], [3.997, -0.022, 25.042], [3.998, 1.391, 27.048], [5.995, 2.804, 27.046], [5.991, 4.214, 25.043], [3.998, -0.04, 29.034], [4.001, 1.335, 31.091], [5.983, 2.845, 31.132], [5.992, 4.191, 29.064], [4.021, 5.737, 16.937], [3.992, 7.034, 19.03], [5.986, 8.44, 19.027], [5.983, 9.835, 17.001], [3.99, 5.624, 21.024], [3.993, 7.044, 23.019], [5.986, 8.464, 23.016], [5.986, 9.874, 21.011], [3.998, 5.632, 25.015], [3.999, 7.036, 27.018], [5.996, 8.45, 27.03], [5.992, 9.862, 25.028], [4.0, 5.605, 28.999], [4.004, 7.089, 30.947], [5.976, 8.554, 31.115], [5.996, 9.865, 29.028]]}, "run_times": ["r²SCAN+rVV10 relaxation of a strained layer in VASP, 2 runs (4 to 32 atoms): 89 to 1,090 s each on 16 vCPUs (AMD EPYC).", "r²SCAN and HSE06 levels of a strained layer in VASP, 2 runs (4 to 32 atoms): 162 to 881 s each on 16 vCPUs (AMD EPYC).", "r²SCAN levels of a strained layer, without and with spin–orbit coupling, in VASP, 2 runs (4 to 32 atoms): 37 to 501 s each on 16 vCPUs (Intel Xeon).", "r²SCAN relaxation of the superlattice in VASP (128 atoms): 1,578 s on 60 vCPUs (Intel Xeon)."]}